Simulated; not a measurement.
{"step": "Ni(tmeda)Cl2* + Si* → Ni(tmeda)Cl* + SiCl*", "abbreviations": {"tmeda": "tetramethylethylenediamine, C6H16N2"}, "face": "NiSi(010)", "about": "Part of a network of reactions for the thermal atomic layer deposition of NiSi on itself. The slab was cut from the crystal at rev-vdW-DF2's lattice (a = 5.156, b = 3.364, c = 5.600 Å), and is 6.7 Å thick, with its lowest 40% of atoms held and Ni and Si outermost. In rev-vdW-DF2 its surface energy is 16% above that of the lowest face that was tried, (111), at chemical potentials midway between those of the film's equilibria with its two neighbouring solids. In rev-vdW-DF2's tests of this slab with Cl, CO and an adatom, a finer k-mesh than the energies' moved an energy of adsorption by up to 0.01 eV (0.9%), a wider cell (where the site was the same) by 0.05 eV (3.9%), and more held layers by 0.03 eV (2.3%), where the percentages are of those energies' mean size. Large adsorbates in the wide cell also shift the top atoms sideways, by up to 0.5 Å, which those tests don't cover. ", "method": "Plane-wave PAW DFT in our DFT code. rev-vdW-DF2 made the structures and vibrations, from starts that learned potentials proposed, and r²SCAN+rVV10, optB88-vdW and RPBE are single points on those structures. optB88-vdW is close kin to rev-vdW-DF2, so their agreement shows little, and RPBE has no dispersion, so it binds large fragments too weakly. A star marks what is adsorbed. Each fragment is alone in its cell on a clean face, where a film that grows is crowded and rough. Energies are electronic, with no zero-point energy unless they say so. The slab is Ni60Si60, with its lowest 48 atoms held, in a cell of 1.73 nm² by 25 Å, with a dipole correction. Its k-mesh is 2×2 shifted for structures and 3×3 shifted for energies, which are extrapolated from a Gaussian smearing of 0.2 eV. Each energy had a search for lower electronic states. rev-vdW-DF2's also tested for a magnet, and the other methods have spin only where it found one. Wavenumbers are with the slab held still, so by the reduced mass the stretch of a bond to one of its atoms is too low, by up to about half where that atom is much the lighter. Reactants and products are each at their lowest found, and apart, from runs that aren't among those timed here. For a metal complex that any cycle doses, a whole silane, H2, O2, O3 and N2O, that is only among the forms in which it lands from the gas. Atoms count as bonded within 1.22 times the sum of their covalent radii plus 0.1 Å, and hollows of different stacking aren't told apart.", "search": "The learned potential PET-MAD began 36 scans and 80 guesses with the bonds half made, and refined the lowest. Another learned potential climbed from 32 copies of the lowest tops. DFT tried 4 of the lowest paths, and a lower one may exist. Moves between sites and conformers are taken to be faster than the step. One calculator jumped between all these structures, which is the likely cause of any warning on its trajectory's energy.", "known_errors": ["Against 15 barriers of small molecules on Ru, Rh, Ir and NiAl, derived from measurements (three are those of functionals that match molecular beams, one of them RPBE), the mean absolute error was 0.41 eV (46% of the mean size) in rev-vdW-DF2, 0.50 (55%) in r²SCAN+rVV10, 0.35 (39%) in optB88-vdW and 0.16 (18%) in RPBE. On average rev-vdW-DF2 put the 7 from the gas 0.56 eV (77%) too low, the 5 splittings on the surface 0.29 eV (31%) too low and the 3 recombinations 0.28 eV (22%) too high. In rev-vdW-DF2, 29 differences between them of over 0.2 eV (0.87 on average) were 58% off, and 86% had the right sign. So rev-vdW-DF2 missed our pass mark (0.2 eV and 25%, with differences under 50% off and 85% right in sign). RPBE met it. Trends between faces are barely tested. No measured case had a halogen, a precursor or a large ligand, or was on Mo or a silicide.", "In all 26 whole reactions that were checked against tabulated enthalpies (of metal halides, carbonyls and RuO₄), all four methods put the way from the gaseous precursor to the film too far uphill, by a mean 1.6 to 1.9 eV a molecule (47% to 57% of the mean size). Their spread doesn't show this error, and how it's shared among the steps is unknown.", "A random 162 steps were searched again on PET-MAD alone, about three times as hard and from another seed. In rev-vdW-DF2 its top was over 0.1 eV lower (about 14% of a typical barrier) in 24, and that much higher in 11. Only 10 of the lower ones were converged saddles that lead to the products, and those were at most 0.5 eV lower.", "As a test of the program alone, VASP made r²SCAN+rVV10 single points on the same structures for 1099 steps of smaller fragments without spin. Its barriers differed from our DFT code's by a mean 0.004 eV (0.6% of their mean size), and by at most 0.03."], "outcome": "On the lowest proposed path DFT couldn't converge this step's saddle, so the barrier is only an estimate, which may be too high or too low. The top is no stationary point: DFT relaxed it with its reacting coordinates held where PET-MAD's path was highest, and with springs on any other bond within the adsorbate that was about to part. ", "reaction_energy_eV": {"rev-vdW-DF2": -0.73, "r²SCAN+rVV10": -0.73, "optB88-vdW": -0.76, "RPBE": -0.84, "range": "0.11 eV, 14% of their mean size (0.03 eV without RPBE)", "signs": "agree"}, "in_rev-vdW-DF2": {"apart": {"Ni(tmeda)Cl2*": "Ni to 2 Si; Cl to 1 Ni (×2)", "Si*": "Si to 2 Ni and 3 Si", "Ni(tmeda)Cl*": "Ni to 2 Si; Cl to 1 Ni", "SiCl*": "Si to 2 Ni and 2 Si"}, "at_the_top": {"bonds_to_the_slab_Å": {"Ni1–Si(s)": [2.27, 2.29], "Cl26–Ni(s)": [2.25], "Cl27–Ni(s)": [2.39], "Si28–Ni(s)": [2.27, 2.65, 2.66, 2.79], "Si28–Si(s)": [2.32, 2.43, 2.63]}, "own_bonds_Å": {"Ni1–N6": 2.15, "C2–N6": 1.48, "N6–C7": 1.48, "N6–C11": 1.49, "C11–C14": 1.51, "Ni1–N17": 2.18, "C14–N17": 1.49, "N17–C18": 1.48, "N17–C22": 1.48, "Ni1–Cl27": 2.51}, "bader_charge_e": -0.49, "bader_charges_e": {"Ni1": 0.25, "C2": 0.28, "N6": -0.93, "C7": 0.29, "C11": 0.3, "C14": 0.3, "N17": -0.93, "C18": 0.3, "C22": 0.29, "Cl26": -0.59, "Cl27": -0.56, "Si28": 0.21}, "work_function_eV": {"clean": 5.02, "with_it": 3.95}, "d_band_centre_of_the_bonded_atoms_when_clean_eV": -1.94, "moment_of_the_cell_μB": 0.38, "largest_move_of_a_slab_atom_Å": 0.52, "wavenumbers_cm-1": "52i 43 62 66 77 83 97 114 123 127 156 180 189 201 210 218 228 245 248 250 259 271 281 301 318 322 371 390 440 446 462 485 577 761 786 918 938 982 987 1000 1026 1048 1080 1082 1103 1145 1168 1190 1220 1223 1264 1271 1333 1369 1388 1390 1410 1417 1422 1425 1427 1433 1439 1440 1445 1451 1452 1455 2884 2889 2891 2899 2900 2907 2970 2980 2986 2987 2997 3008 3028 3045 3056 3075"}}, "notes": ["Whatever has over nine atoms other than H is in a wider cell than the rest. Each energy is taken against its own cell's clean slab.", "Past the top further bonds part, to give Ni(tmeda)* + SiCl* + Cl*, so the path doesn't end at the equation's products, and any backward rate follows only from detailed balance."], "notes_on_the_results": {"doubts": ["The minimum just before the top, with the reactants side by side, lies 0.24 eV below them apart, so the barrier from there is that much higher."]}, "run_times": ["a search for a fragment's poses with the learned potential PET-MAD (147 atoms): 2,818 s on 16 vCPUs (AMD EPYC).", "a search for a step's saddles with the learned potential PET-MAD (148 atoms): 6,744 s on 16 vCPUs (AMD EPYC).", "rev-vdW-DF2 search for a saddle and its ends in our DFT code, with the learned potential PET-MAD choosing the steps, 2 runs (148 atoms): 2,239 to 19,427 s each on 16 vCPUs (AMD EPYC, Intel Xeon).", "rev-vdW-DF2 relaxation of a slab in our DFT code (120 atoms): 128 s on 16 vCPUs (Intel Xeon).", "rev-vdW-DF2 single point on a slab in our DFT code, with a search for lower electronic states, 2 runs (120 atoms): 95 to 746 s each on 16 vCPUs (Intel Xeon).", "r²SCAN+rVV10 single point on a slab in our DFT code, with a search for lower electronic states (120 atoms): 472 s on 16 vCPUs (Intel Xeon).", "optB88-vdW single point on a slab in our DFT code, with a search for lower electronic states (120 atoms): 124 s on 16 vCPUs (AMD EPYC).", "RPBE single point on a slab in our DFT code, with a search for lower electronic states (120 atoms): 119 s on 16 vCPUs (Intel Xeon).", "searches for saddles and their ends with a learned potential, and not DFT (148 atoms): 32 s on one shared H100.", "rev-vdW-DF2 single point on a slab in our DFT code, with a search for lower electronic states (148 atoms): 558 s on 32 vCPUs (AMD EPYC).", "r²SCAN+rVV10 single point on a slab in our DFT code, with a search for lower electronic states (148 atoms): 354 s on 32 vCPUs (AMD EPYC).", "optB88-vdW single point on a slab in our DFT code, with a search for lower electronic states (148 atoms): 257 s on 32 vCPUs (AMD EPYC).", "RPBE single point on a slab in our DFT code, with a search for lower electronic states (148 atoms): 616 s on 32 vCPUs (Intel Xeon).", "rev-vdW-DF2 force constants of an adsorbate by finite differences in our DFT code, 5 runs (148 atoms): 1,475 to 2,976 s each on 16 vCPUs (AMD EPYC, Intel Xeon)."]}